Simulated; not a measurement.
{"formula": "La3Pt2Au4", "space_group": "C2/m", "property": "relaxed structure and formation energy", "method": {"name": "r²SCAN", "program": "our DFT code", "known_error": "On alloys and other crystals with few anions or none in our tests, it missed measured formation enthalpies by 0.05 eV per atom and volumes by 1.5% on average. Its competing phases and elements may have used any of our builds. Put on one zero, their energies agreed within 0.13 meV per atom in nine of ten, but about one magnetic run in fifty ended in another state."}, "notes": ["The values with spin–orbit coupling rest on a further run, with no atom moved. All the others leave it out. In our tests on six compounds, our DFT code and VASP differed by 0.01 eV per atom on average in the coupling's effect on the formation energy.", "The hull is built from a list of measured and predicted phases of these elements, in the same method. Most of those were relaxed by a learned potential and then loosely by DFT, which in a few left the potential's cell as it was.", "In our tests the cohesive energies of 22 transition metals missed by 0.4 eV per atom on average, and a compound carries its elements' errors in proportion.", "The states at the Fermi level are averaged over about 0.1 eV.", "A label such as La1 counts that element's sites, in the structure's order.", "The formation energy is relative to double hcp La, fcc Pt and fcc Au.", "Our list of phases has no other structure of this formula, so none was compared."], "values": {"formation_energy_eV_per_atom": -0.973, "energy_above_hull_meV_per_atom": 15, "cohesive_energy_eV_per_atom": 5.07, "band_gap_eV": 0.0, "states_at_fermi_level_per_eV_per_atom": 0.54, "unenhanced_sommerfeld_coefficient_mJ_per_K2_per_mol_of_atoms": 1.27, "density_g_per_cm3": 12.4, "volume_Å3_per_atom": 23.74, "magnetic_order": "none", "formation_energy_with_spin_orbit_eV_per_atom": -0.961, "band_gap_with_spin_orbit_eV": 0.0, "states_at_fermi_level_with_spin_orbit_per_eV_per_atom": 0.54, "dimensions_of_bonding": 3, "is_polar": false, "nearest_neighbours_Å": {"Pt–Au": 2.74, "La–Pt": 3.06}, "neighbours": {"La1": "4 Pt at 3.12 Å, 8 Au (2 at 3.30, 4 at 3.32 and 2 at 3.55 Å) and 2 La at 3.76 Å", "La2": "3 Pt (2 at 3.06 and 1 at 3.18 Å), 7 Au at 3.19 to 3.56 Å and 2 La at 3.76 and 3.90 Å", "Pt": "3 Au (1 at 2.74 and 2 at 2.76 Å) and 5 La (2 at 3.06, 2 at 3.12 and 1 at 3.18 Å)", "Au1": "2 Pt at 2.76 Å, 2 Au at 2.82 and 3.17 Å and 6 La at 3.19 to 3.56 Å", "Au2": "1 Pt at 2.74 Å, 3 Au (2 at 2.75 and 1 at 3.17 Å) and 5 La (2 at 3.21, 2 at 3.32 and 1 at 3.55 Å)"}, "lowest_mixture_of_other_formulas": [{"formula": "LaPtAu", "space_group": "Pnma", "share_of_atoms": 0.667, "formation_energy_eV_per_atom": -1.041, "structure_is_from": "our own calculations"}, {"formula": "LaAu2", "space_group": "Imma", "share_of_atoms": 0.333, "formation_energy_eV_per_atom": -0.883, "structure_is_from": "the Materials Project"}], "energy_above_that_mixture_meV_per_atom": 15}, "structure": {"cell": {"a": 11.84, "b": 4.305, "c": 9.402, "beta": 116.95}, "sites": [["La", "2a", 0, 0, 0], ["La", "4i", 0.3177, 0, 0.3633], ["Pt", "4i", 0.3871, 0, 0.732], ["Au", "4i", 0.0154, 0, 0.3597], ["Au", "4i", 0.2658, 0, 0.9201]], "relaxed_in": "r²SCAN", "before_relaxation": {"source": "a calculated one from the Alexandria database", "space_group": "C2/m", "cell": {"a": 11.927, "b": 4.314, "c": 9.52, "beta": 117.84}, "sites": [["La", "2a", 0, 0, 0], ["La", "4i", 0.3176, 0, 0.3689], ["Pt", "4i", 0.3871, 0, 0.7331], ["Au", "4i", 0.0122, 0, 0.3573], ["Au", "4i", 0.2639, 0, 0.9171]]}}, "notes_on_the_results": {"notes": ["DFT reaches this structure both by itself and after a learned potential has taken the relaxation's first steps. No distortion of lower symmetry was looked for, except any that an order of spins or orbitals brings, so the crystal may be unstable against one.", "The relaxed crystal is itself among the listed phases, one from Alexandria.", "No lower state came from starting with parallel or opposed spins."]}, "run_times": {"relaxation_and_ground_state": ["The learned potential PET-MAD, first guess at the structure, which DFT may not use (9 atoms): 18 s on 4 vCPUs (AMD EPYC).", "Our DFT code, r²SCAN single point, 3 runs (9 atoms): from 12 s (48 k-points, spin-polarised) to 17 s (50 k-points, spin-polarised) on 4 vCPUs (AMD EPYC), summing to 41 s.", "Our DFT code, r²SCAN single point, 9 runs: from 9 s (9 atoms, 160 k-points, spin-polarised, light settings) to 26 s (18 atoms, 80 k-points, spin-polarised, light settings) on 16 vCPUs, summing to 2.3 min.", "Our DFT code, r²SCAN relaxation, 2 runs (9 atoms): 8 s (81 k-points, 4 steps) and 18 s (192 k-points, 8 steps) on 16 vCPUs (AMD EPYC).", "Our DFT code, r²SCAN single point with band energies (9 atoms, 240 k-points, bands at 264 k-points): 16 s on 16 vCPUs (AMD EPYC).", "Our DFT code, r²SCAN single point with density of states (9 atoms, 108 k-points, 864-point k-mesh for the density of states): 12 s on 16 vCPUs (AMD EPYC).", "Our DFT code, r²SCAN+SOC single point with density of states (9 atoms, 108 k-points, 864-point k-mesh for the density of states): 53 s on 16 vCPUs (AMD EPYC).", "Together these used 69 vCPU-minutes."]}}